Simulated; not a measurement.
{"formula": "SbClF8", "space_group": "P-1", "property": "orbital make-up of the electronic states", "method": {"name": "r²SCAN+rVV10, with Löwdin's projections of the states", "program": "our DFT code", "known_error": "In our tests on 61 crystals, our DFT code and VASP agreed within 0.05 eV on a centre and 1 point on a share nine times in ten, but another choice of orbitals often changes a share by 10 to 60% of itself, and typically moves a centre by 0.1 eV, or by 0.3 for an early metal's d and 0.7 for a metal's p."}, "notes": ["Our DFT code projects the states on free atoms' orbitals, made orthogonal by Löwdin's method, and our own script averages over energy, so counts and shares are approximate.", "A shell's centre is the mean energy of the middle 80% of its filled states, over all its element's atoms, and its marks are the means around their 10% and 90% points. Its count includes its share of the bonds, so a formally empty shell has one too.", "What a shell has below the lowest energy that is counted, as in the 2s bands of N, O and F, is left out, so its count can be short.", "Energies are from the valence-band top, and states are counted down to −12 eV, or −17 for Sb 5s. A shell may have gaps between its marks, so its centre is a mean and needn't be a level. Weight in a distant band can pull a mark far out, and the centre too.", "The shares of the highest filled and the lowest empty state are means over any states that are degenerate with them. Those within 0.3 eV can differ, since a flatter band nearby can outweigh that state.", "The rest of the states lies in shells that aren't named, such as most elements' outer s, or in no orbital, as between the atoms.", "These states are calculated without spin–orbit coupling, which would split Sb 5p.", "The remaining notes are on the crystal's structure and ground state.", "In a crystal of molecules, the gap in r²SCAN+rVV10 was typically 35 to 45% narrower than by G₀W₀ in our tests."], "values": {"filled_shells": {"Sb 5s": {"electrons_per_atom": 0.6, "centre_eV": -7.01, "lower_mark_eV": -7.7, "upper_mark_eV": -6.4}, "Sb 5p": {"electrons_per_atom": 0.8, "centre_eV": -3.84, "lower_mark_eV": -4.5, "upper_mark_eV": -2.5}, "Cl 3p": {"electrons_per_atom": 3.4, "centre_eV": -4.47, "lower_mark_eV": -8.0, "upper_mark_eV": 0.0}, "F 2p": {"electrons_per_atom": 5.5, "centre_eV": -2.3, "lower_mark_eV": -5.6, "upper_mark_eV": -0.7}}, "shares_within_0.3_eV_of_the_valence_band_top_percent": {"Cl 3p": 52, "F 2p": 47, "the rest": 1}, "shares_within_0.3_eV_of_the_conduction_band_bottom_percent": {"Cl 3p": 56, "F 2p": 33, "Sb 5s": 3, "Sb 5p": 1, "the rest": 8}, "shares_of_the_highest_filled_state_percent": {"Cl 3p": 51, "F 2p": 48, "the rest": 1}, "shares_of_the_lowest_empty_state_percent": {"Cl 3p": 53, "F 2p": 33, "Sb 5s": 6, "the rest": 8}}, "structure": {"cell": {"a": 4.982, "b": 5.501, "c": 10.274, "alpha": 91.58, "beta": 95.82, "gamma": 92.94}, "sites": [["Sb", "1a", 0, 0, 0], ["Sb", "1b", 0, 0, 0.5], ["Cl", "2i", 0.427, 0.3983, 0.2526], ["F", "2i", 0.1122, 0.7263, 0.4114], ["F", "2i", 0.1238, 0.2108, 0.3679], ["F", "2i", 0.1808, 0.841, 0.1394], ["F", "2i", 0.178, 0.3092, 0.0632], ["F", "2i", 0.2801, 0.9433, 0.8957], ["F", "2i", 0.3361, 0.0369, 0.6017], ["F", "2i", 0.3722, 0.4646, 0.8346], ["F", "2i", 0.398, 0.5399, 0.612]], "relaxed_in": "r²SCAN+rVV10", "starting_structure": "a calculated one from the Materials Project"}, "ground_state": {"method": "r²SCAN+rVV10", "program": "our DFT code", "energy_above_hull_meV_per_atom": 0, "magnetic_order": "none"}, "run_times": {"this_property": ["Our DFT code, r²SCAN+rVV10 single point with density of states (20 atoms, 75 k-points, 660-point k-mesh for the density of states): 57 s on 16 vCPUs (AMD EPYC)."]}}